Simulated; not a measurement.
{"formula": "La5Rh2Bi", "space_group": "I4/mcm", "property": "electric field gradients and quadrupole couplings", "method": {"name": "r²SCAN", "program": "dft", "known_error": "In our tests on 74 crystals, none a known magnet or with a U, 83 quadrupole couplings lay typically 10% from the measured ones, but small ones can be far off, and in four salts with nearly degenerate d orbitals Fe's Mössbauer splittings were mostly 1.6 to 3 times too large."}, "notes": ["The gradients are for atoms at rest. Vzz is the tensor's principal value of largest size. A coupling is the size of eQVzz/h, for the isotope's tabulated quadrupole moment Q (Stone, IAEA, INDC(NDS)-0833, 2021, and for Bi arXiv:2503.19488). A site's number counts its element's sites in the structure's order. The gradients are calculated with harder PAW data than usual, which can change the gradients at elements other than Bi by about a tenth.", "Spin–orbit coupling is left out, which can move the gradients at and beside Bi. In our tests it moved some heavy elements' by next to nothing, and Bi's in Bi₂Se₃ by over half.", "The gradients are those of the magnetic state, whose order, uneven filling of the orbitals or slight distortion can give a site a gradient or an asymmetry that the structure's symmetry forbids. Where it makes a site's atoms differ, the largest is given. An NQR line leaves out the hyperfine field of that order, which would split it."], "caution": "Some of these results are doubtful; see the notes after them.", "values": {"sites": {"La1": {"Vzz_1e21_V_per_m2": 0.37, "asymmetry": 0.0, "isotope": "139La", "quadrupole_coupling_size_MHz": 1.83, "highest_NQR_line_MHz": 0.392}, "La2": {"Vzz_1e21_V_per_m2": 5.99, "asymmetry": 0.37, "isotope": "139La", "quadrupole_coupling_size_MHz": 29.8, "highest_NQR_line_MHz": 6.3}, "Rh": {"Vzz_1e21_V_per_m2": -0.45, "asymmetry": 0.35}, "Bi": {"Vzz_1e21_V_per_m2": -1.94, "asymmetry": 0.0, "Vzz_axis": "along c (towards a neighbouring La)", "isotope": "209Bi", "quadrupole_coupling_size_MHz": 19.8, "highest_NQR_line_MHz": 3.3}}}, "structure": {"cell": {"a": 8.192, "c": 14.131}, "sites": [["La", "4c", 0, 0, 0], ["La", "16l", 0.1559, 0.6559, 0.1332], ["Rh", "8h", 0.3514, 0.8514, 0], ["Bi", "4a", 0, 0, 0.25]], "relaxed_in": "r²SCAN", "starting_structure": "a calculated one from the Alexandria database"}, "ground_state": {"method": "r²SCAN", "program": "dft", "energy_above_hull_meV_per_atom": 40, "magnetic_order": "ferromagnetic", "kind_of_order_is_decided_in_this_method": false}, "notes_on_the_results": {"notes": ["By Löwdin's projections, Bi's p orbital along the axis of Vzz holds 1.25 electrons, and the two across it 1.27 each on average. These counts move charge from anions to cations, so they compare only between sites with like neighbours, and to about 0.03 electron. In our tests an imbalance of under 0.2 electron followed the gradient poorly.", "At La1, La2 and Rh, a coarser mesh of k-points may change the gradient by up to a quarter, or by 0.04 × 10²¹ V/m² where it is small.", "The remaining notes are on the crystal's structure and ground state.", "The magnetic order is undecided, since the lowest states are too close to rank with confidence. DFT often gives a metal weak moments that the real one lacks, so this one's may not be real."]}, "run_times": {"this_property": ["r²SCAN single point with electric field gradients, 2 runs (16 atoms, spin-polarised, 800 eV cutoff): 2.0 min (200 k-points) and 3.1 min (432 k-points) on 16 vCPUs (AMD EPYC).", "r²SCAN single point (16 atoms, 200 k-points, spin-polarised): 54 s on 16 vCPUs (AMD EPYC).", "Together these used 97 vCPU-minutes."]}}